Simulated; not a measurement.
{"formula": "MgCdSnO4", "space_group": "Imma", "property": "refractive index and optical absorption", "method": {"name": "r²SCAN by independent particles, moved to HSE06's gap, without excitons, local fields, phonons or spin–orbit coupling", "program": "dft", "known_error": "In our tests on 54 crystals with direct gaps over 1.2 eV, it missed the refractive index measured below the gap by 3% on average, while Abbe numbers were about a quarter too high, and absorption near the edge was often only half the measured."}, "notes": ["The onsets share the error of HSE06's gap. In our tests on 31 oxides and halides of Zn, Cd, Ga, In, Ge, Sn or Sb, HSE06's gap was nearly always narrower than the measured one, by 0.55 eV on average.", "The remaining notes are on the crystal's structure and ground state.", "The gap of an oxide of Zn, Cd, In or tetravalent Sn in r²SCAN is often half the real one."], "structure": {"cell": {"a": 6.232, "b": 6.388, "c": 8.918}, "sites": [["Mg", "4c", 0.25, 0.25, 0.25], ["Cd", "4e", 0, 0.25, 0.6409], ["Sn", "4a", 0, 0, 0], ["O", "8h", 0, 0.0324, 0.227], ["O", "8i", 0.2204, 0.25, 0.0088]], "relaxed_in": "r²SCAN", "starting_structure": "a guess, made by putting other elements into another crystal's structure, and relaxing or resizing it with learned potentials"}, "values": {"refractive_index_at_long_wavelengths": 1.89, "electronic_permittivity": 3.57, "refractive_index_at_589_nm": 1.94, "refractive_index_at_589_nm_by_polarisation": {"along a": 1.9, "along b": 1.96, "along c": 1.95}, "birefringence_at_long_wavelengths": 0.055, "birefringence_at_589_nm": 0.06, "abbe_number": 22, "onset_of_direct_absorption_at_1_per_μm_eV": 3.33, "onset_above_band_gap_eV": 0.1, "onset_of_direct_absorption_at_10_per_μm_eV": 4.19, "direct_absorption_at_589_nm_per_μm": 0, "efficiency_of_an_ideal_solar_cell_0.5_μm_thick_by_direct_absorption_percent": 2.1}, "ground_state": {"method": "r²SCAN", "program": "dft", "energy_above_hull_meV_per_atom": 0, "magnetic_order": "none"}, "notes_on_the_results": {"notes": ["Every transition is moved up by 1.00 eV, which makes the least direct gap 3.26 eV, as in HSE06. The band gap in HSE06 is 3.23 eV, and without phonons nothing is absorbed between the two.", "The transition across r²SCAN's least direct gap, at Γ, is allowed: its Kane energy 2|p|²/m is 1.69 eV, as a mean over polarisations (0.00 along a, 5.1 along b and 0.00 along c). Another strong transition lies only 0.11 eV higher, and isn't counted.", "Some polarisation reaches 1 per μm at 3.27 eV, and at 3.51 eV all of them do, a spread of 0.23 eV. By axis, it is first reached at 3.38 eV along a, 3.27 eV along b and 3.51 eV along c.", "Up to 10 eV, the mean ε₂, smoothed by 0.1 eV, has a peak of 2.6 at 7.8 eV."]}, "run_times": {"this_property": ["HSE06 single point with band energies (14 atoms, 4×4×4 k-mesh, bands at 2 k-points): 22 s on 16 vCPUs (AMD EPYC).", "r²SCAN single point with independent-particle optics (14 atoms, 5×5×5 k-mesh, 108 bands, k·p interpolation between the k-points): 58 s on 4 vCPUs (AMD EPYC).", "r²SCAN single point with independent-particle optics (14 atoms, 5×5×5 k-mesh, 1 k-point for the optics, 20 empty bands): 14 s on 4 vCPUs (Intel Xeon).", "Together these used 11 vCPU-minutes."]}}